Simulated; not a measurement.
{"property": "capture of carriers at a defect's level", "host": "monoclinic HfO₂", "formula": "HfO2", "space_group": "P2_1/c", "defect": "F on a site of O next to an interstitial N", "symbol": "F_O–N_i", "level": "(+1/0)", "lies_on": "site 2 of O's 2 kinds (3 Hf at a mean 2.08 Å in the crystal)", "method": "Every value is calculated by DFT, and not measured, in our plane-wave PAW DFT code. Each is under its method's name: the screened hybrid HSE06; DD-r²SCAN, which is r²SCAN with a share of 1/ε∞ = 0.22 of unscreened exact exchange; the middle-range hybrid HISS; or plain r²SCAN, whose gap is too narrow. The cell has 144 sites, on r²SCAN's lattice, with one mean-value k-point and smooth cutoffs centred on 510 eV (HSE06 and HISS) and 570 eV (DD-r²SCAN and r²SCAN). Each charge's start came from a search of many sites, shapes and spins in r²SCAN and HSE06, on an earlier build. HSE06 relaxed those starts. To find two states that a downhill path joins, one charge's structure is then given the other charge and relaxed. Each method relaxed both states at those spins, and followed each along the line through the minima, with closed shells kept unpolarised. Lower electronic states were searched for at both minima's structures, and not at the other points. The points take a looser SCF tolerance than the default, which moved a test's energy by under 0.2 meV. Where the carrier leaves its orbital on the defect, the difference of the two curves is extended as a straight line. Levels have Kumagai and Oba's correction (Phys. Rev. B 89, 195205), and count from that method's own band edges. The ions beyond the cell are added, as a second vibration that a point charge displaces, to the relaxation energies, Huang–Rhys factors, light, barriers and cross-sections. Cross-sections follow Alkauskas, Yan and Van de Walle (Phys. Rev. B 90, 075202), on each method's anharmonic curves. All take HSE06's electron–phonon coupling with the bands within 26 meV of the edge, uncorrected for the cell's charge, and a point charge's Sommerfeld factor at HSE06's harmonic mean mass. That analysis is by our own code. There is no spin–orbit coupling, dispersion term, vibrational entropy or narrowing of the gap by vibrations.", "lab_check": {"result": "This kind missed most of the marks that were set before it was compared with measurements. Only its levels passed. The figures are HSE06's, mostly for Si, Ge and GaN, and no gate oxide or silicon nitride was checked.", "levels": "Passed in HSE06 and DD-r²SCAN, and missed in the other two. 55 of 57 were found, and missed by 0.13 eV on average (10% of the gap), and by up to 0.67. DD-r²SCAN's missed by 0.13, HISS's by 0.18 and r²SCAN's by 0.28. Differences within a host missed by 0.14 eV, which is 90% of their mean size, though those over 0.2 eV had the right sign in 93% of pairs. The only three in oxides (Ga₂O₃ and ZnO) were all about 0.4 eV too shallow (34 to 71% of their depth). HSE06's gaps of GaN and AlN are 8% too narrow, and the other hybrids' 5 to 16% too wide. Oxides' gaps may be further off.", "relaxation_energies": "Missed. 20 were too large by 0.17 eV on average (53% of the measured mean), as an offset and not a factor, and the other hybrids' were larger still. In GaN about 0.07 eV of that comes from how the measured ones are defined. Changes within a host were good to 28%, and those over 0.1 eV had the right sign in 96% of pairs. Ten phonon energies were 37% too low, largely as they leave out the ions beyond the cell.", "light": "Missed. All 16 energies were too low, by 0.45 eV on average (17%; DD-r²SCAN's missed by 12% and HISS's by 11%) and by up to 1.3 in ZnO, though changes over 0.2 eV within a host all had the right sign. Ten widths in GaN were within 11% on average, but their order was unreliable.", "cross_sections": "Missed badly. 30 of 44 got a value. The 16 that release under three times their relaxation energy were off by a median factor of 10, and by up to 10⁵. The other 14 were off by a median factor of about 6,000, and by up to 10¹⁰ or more, nearly all too low, as were all 7 at attractive centres.", "barriers": "Missed. The cross-sections' own had a value for only 11, which missed by 0.02 eV on average, or as much as their size. Of the 16 classical barriers on the curves, 8 were under 0.1 eV, and the rest were 0.12 to 2.3 eV. So a high barrier or a small cross-section here doesn't show that the real capture is slow."}, "known_error": "A random sample, of 69 levels of 25 defects, was repeated in HSE06 in a cell about twice as large, at one k-point. In gaps over 2 eV the levels moved by 0.3% of the gap on average, the relaxation energies by 1.5% of their mean and the barriers by 5% of theirs. In narrower gaps those were 1.3%, 7% and 27%, the last mostly in a few cases. Cross-sections typically moved under twofold, but at worst by over 10⁵ (in Ge). By the later, fuller set of those repeats, about one in nine distances between the minima, and one in seven Huang–Rhys factors, moved by 10% or more. Searching 26 crossings in all coordinates changed their barriers by about 20% of their mean, and lowered 5 by over 0.1 eV. In a small cell, VASP's HSE06 repeated 172 sums of the two relaxation energies to 0.3% of their mean in the wider gaps, and to 0.5% in the narrower. In one more it ended in another electronic state, and was 55% higher. A barrier that rests on an extended curve is rough. Searching 61 defects again, with three times the random moves, found a lower state at 7 of their 183 stable charges (4%).", "definitions": "Q is the mass-weighted distance along the straight line from the higher charge's minimum (x = 0) to the lower's (x = 1). A charge's relaxation energy is its energy at the other's structure above its own minimum. Its phonon energy is from the cell's curvature along Q about that minimum, and its Huang–Rhys factor counts the phonons in its relaxation. A barrier on the curves is the least classical energy at which the two states meet, with the carrier at its band's edge. Tunnelling or a crossing off the line can make a real activation energy far lower, and a repulsive centre's field adds to it. Marcus's is (released − λ)²/4λ, for the mean relaxation energy λ, where the two are within twofold. A capture is inverted if it releases more than the final charge's relaxation energy. Light's energies are vertical ones, between the level and that band's edge. They're given where they lie in the gap and both charges keep the carrier on the defect, and don't show that it glows. A width is at half height, for a Gaussian. It takes one vibration along the line for all those in the cell, and so is narrower than they would give wherever soft and stiff ones both take part. A cross-section is for direct capture by many phonons alone, into one final structure, and is the coefficient over √(3kT/m), with the density-of-states mass. It leaves out capture through excited or hydrogen-like states, other vibrations, Auger capture and light, so a real one can be far larger. The carrier is taken to be in its band, though many oxides trap holes by themselves. A host's atom between the sites, with an empty site beside it, has sometimes just swung aside by about 1 Å, with its bonds whole. A small v is a vacancy.", "notes_with_values_in_HSE06_unless_they_name_another_method": ["In this host HSE06 traps a hole with no defect, about 0.11 eV from its band's edge. So a defect binds one only by as much as its level is deeper than that.", "Some of these results are doubtful; see the notes after them."], "band_gap_eV": {"HSE06": 5.72, "DD-r²SCAN": 6.58, "HISS": 6.58, "r²SCAN": 4.59}, "level_above_valence_band_eV": {"HSE06": 2.45, "DD-r²SCAN": 2.98, "HISS": 3.1, "r²SCAN": 1.72}, "distance_between_the_minima_u½Å": {"HSE06": 3.91, "DD-r²SCAN": 3.98, "HISS": 3.99, "r²SCAN": 3.88}, "longest_move_of_an_atom_Å": {"HSE06": 0.37, "DD-r²SCAN": 0.39, "HISS": 0.39, "r²SCAN": 0.38}, "part_of_each_relaxation_energy_from_ions_beyond_the_cell_eV": 0.28, "states": [{"charge": 1, "net_spin_μB": 1, "structure_in_HSE06": "One N lies 0.89 Å from a 3-fold site of O, with 1 O at 1.38 Å and 4 Hf at 2.20 to 2.92 Å. One F lies 0.30 Å from a 3-fold site of O, with 3 Hf at 2.15 to 2.26 Å, 5 O at 2.45 to 2.72 Å and 1 N at 2.54 Å. Those two atoms are 2.54 Å apart.", "relaxation_energy_eV": {"HSE06": 1.6, "DD-r²SCAN": 1.7, "HISS": 1.79, "r²SCAN": 1.41}, "phonon_energy_meV": {"HSE06": 26, "DD-r²SCAN": 27, "HISS": 27, "r²SCAN": 25}, "Huang_Rhys_factor": {"HSE06": 54.0, "DD-r²SCAN": 57.0, "HISS": 59.0, "r²SCAN": 48.0}}, {"charge": 0, "net_spin_μB": 0, "structure_in_HSE06": "One N lies 0.68 Å from a 3-fold site of O, with 1 O at 1.49 Å and 3 Hf at 2.12 to 2.23 Å. One F lies on a 3-fold site of O, with 3 Hf at 2.15 to 2.24 Å, 5 O at 2.45 to 2.76 Å and 1 N at 2.53 Å. Those two atoms are 2.53 Å apart.", "relaxation_energy_eV": {"HSE06": 1.73, "DD-r²SCAN": 1.79, "HISS": 1.85, "r²SCAN": 1.63}, "phonon_energy_meV": {"HSE06": 36, "DD-r²SCAN": 36, "HISS": 37, "r²SCAN": 35}, "Huang_Rhys_factor": {"HSE06": 44.0, "DD-r²SCAN": 45.0, "HISS": 46.0, "r²SCAN": 42.0}}], "electron_capture": {"reaction": "F_O–N_i(+1) + e⁻ → F_O–N_i(0)", "centre": "attractive", "energy_released_eV": {"HSE06": 3.27, "DD-r²SCAN": 3.6, "HISS": 3.48, "r²SCAN": 2.86}, "Marcus's_barrier_eV": {"HSE06": 0.38, "DD-r²SCAN": 0.49, "HISS": 0.38, "r²SCAN": 0.3}, "emitted_light_eV": {"HSE06": 1.53, "DD-r²SCAN": 1.81, "HISS": 1.63, "r²SCAN": 1.24}, "its_width_at_0_K_eV": {"HSE06": 0.54, "DD-r²SCAN": 0.54, "HISS": 0.54, "r²SCAN": 0.52}, "absorbed_light_that_frees_the_carrier_eV": {"HSE06": 4.87, "DD-r²SCAN": 5.3, "HISS": 5.27, "r²SCAN": 4.28}, "doubts_on_the_cross_section": "An attractive centre often captures much faster through its hydrogen-like states.", "direct_multiphonon_cross_section_at_300_K_cm²": {"HSE06": 4.9e-20, "DD-r²SCAN": 3.5e-22, "HISS": 1e-20, "r²SCAN": 2.2e-18}, "its_range_among_the_hybrids_in_decades": 2.1, "in_HSE06": {"coupling_eV_per_u½Å": 0.0066, "coupling_taken_at": "F_O–N_i(0)", "Sommerfeld_factor_at_300_K": 10.0, "coefficient_at_300_K_cm³_per_s": 4.6e-13, "cross_section_cm²": {"150 K": 8.2e-21, "450 K": 2.9e-19}, "its_activation_energy_near_300_K_eV": 0.1}}, "hole_capture": {"reaction": "F_O–N_i(0) + h⁺ → F_O–N_i(+1)", "centre": "neutral", "energy_released_eV": {"HSE06": 2.45, "DD-r²SCAN": 2.98, "HISS": 3.1, "r²SCAN": 1.72}, "barrier_rests_on_an_extended_curve_in": "DD-r²SCAN, HISS and r²SCAN", "barrier_on_the_curves_eV": {"r²SCAN": 0.03}, "Marcus's_barrier_eV": {"HSE06": 0.09, "DD-r²SCAN": 0.22, "HISS": 0.22, "r²SCAN": 0.01}, "emitted_light_eV": {"HSE06": 0.85, "DD-r²SCAN": 1.28, "HISS": 1.3, "r²SCAN": 0.31}, "its_width_at_0_K_eV": {"HSE06": 0.55, "DD-r²SCAN": 0.57, "HISS": 0.59}, "absorbed_light_that_frees_the_carrier_eV": {"HSE06": 4.19, "DD-r²SCAN": 4.77, "HISS": 4.94, "r²SCAN": 3.35}, "doubts_on_the_cross_section": "With the coupling at F_O–N_i(0) instead, HSE06 gives 2.5e-19 cm².", "direct_multiphonon_cross_section_at_300_K_cm²": {"HSE06": 5.5e-17, "DD-r²SCAN": 6e-19, "HISS": 8.4e-19, "r²SCAN": 2.4e-15}, "its_range_among_the_hybrids_in_decades": 2.0, "in_HSE06": {"coupling_eV_per_u½Å": 0.0092, "coupling_taken_at": "F_O–N_i(+1)", "Sommerfeld_factor_at_300_K": 1.0, "coefficient_at_300_K_cm³_per_s": 3.6e-10, "cross_section_cm²": {"150 K": 3.5e-17, "450 K": 9.4e-17}, "its_activation_energy_near_300_K_eV": 0.03}}, "agreement_between_methods": {"the_level_lies": {"in the gap's lower half": "HSE06, DD-r²SCAN, HISS and r²SCAN"}, "the_lower_barrier_on_the_curves_is": {"the hole's": "HSE06, DD-r²SCAN, HISS and r²SCAN"}, "the_electron's_capture_is": {"inverted": "HSE06, DD-r²SCAN, HISS and r²SCAN"}, "the_hole's_capture_is": {"inverted": "HSE06, DD-r²SCAN, HISS and r²SCAN"}, "range_of_λ_among_the_hybrids_as_percent_of_its_mean": 9}, "atoms_in_HSE06": {"orbital_that_takes_the_carrier": "By Löwdin's projections at x = 0.5 and one k-point, which can make like atoms differ, it has 56% on N1 (mostly p), 15% on O1 (mostly p) and 7% on Hf5 (mostly d), and 1% on the half of the atoms that is furthest from the defect.", "bonds_and_near_distances_that_change_most_Å_from_+1_to_0": ["Hf5–N1 2.778 → 2.225", "Hf6–N1 2.918 → 3.199", "Hf7–O1 3.241 → 2.986", "O10–Hf5 2.185 → 2.343", "Hf5–O1 2.311 → 2.191", "O9–Hf5 2.070 → 2.182"], "columns": "atom | place at x = 0, in Å from the defect's middle | move to x = 1, in Å | moments at x = 0 and 1, in μB | Bader charges likewise", "nearest_atoms": ["N1 | -0.45 1.19 -0.07 | -0.08 -0.03 -0.36 | 0.63 0.00 | -0.53 -0.95", "F1 | 0.45 -1.19 0.07 | -0.04 0.05 0.01 | 0.00 0.00 | -0.81 -0.81", "O1 | 0.05 2.06 -1.02 | 0.07 0.22 -0.15 | 0.19 0.00 | -0.87 -0.95", "Hf1 | -1.49 -2.08 -0.11 | -0.02 -0.01 -0.01 | 0.00 0.00 | 2.78 2.78", "Hf2 | 1.62 0.64 -0.56 | -0.09 0.06 0.00 | 0.02 0.00 | 2.74 2.72", "Hf3 | 1.10 -1.65 2.15 | 0.00 0.00 0.00 | 0.00 0.00 | 2.78 2.78", "Hf4 | -1.45 3.22 0.01 | 0.06 -0.05 -0.03 | 0.01 0.00 | 2.74 2.73", "O2 | 2.56 -0.46 1.10 | -0.02 0.02 0.00 | 0.00 0.00 | -1.41 -1.41", "O3 | -0.65 -2.65 1.78 | 0.00 -0.01 -0.01 | 0.00 0.00 | -1.36 -1.37", "O4 | -0.72 2.66 1.95 | 0.04 -0.05 -0.05 | 0.05 0.00 | -1.34 -1.36", "O5 | -0.25 -3.54 -0.79 | 0.01 0.02 -0.01 | 0.00 0.00 | -1.35 -1.36", "O6 | 0.72 -0.08 -2.34 | 0.06 0.01 -0.05 | 0.01 0.00 | -1.36 -1.36", "O7 | 2.15 -3.15 0.91 | -0.01 0.02 -0.01 | 0.00 0.00 | -1.41 -1.41", "O8 | -2.45 2.10 -1.71 | -0.10 0.04 -0.01 | 0.00 0.00 | -1.41 -1.41", "Hf5 | -0.99 0.98 -2.79 | 0.05 0.02 0.17 | 0.02 0.00 | 2.77 2.72", "Hf6 | -1.81 1.01 2.51 | 0.00 0.00 -0.01 | 0.00 0.00 | 2.78 2.77", "O9 | -1.62 -0.46 -4.13 | 0.01 0.01 0.03 | 0.00 0.00 | -1.40 -1.41", "Hf7 | 1.94 3.59 -3.16 | -0.02 -0.01 -0.01 | 0.00 0.00 | 2.78 2.78", "O10 | -2.10 2.04 -4.34 | -0.01 0.03 0.01 | 0.00 0.00 | -1.41 -1.41"]}, "curves_in_HSE06": {"columns": "x | Q in u½Å | the cell's energy in eV above its own minimum, of F_O–N_i(+1) | of F_O–N_i(0). Brackets mark a point that the curve leaves out, as one charge's electrons are changing their state there or before it, and a dash one that wasn't obtained.", "points": ["-1.41 | -5.50 | 2.603 | (5.878)", "-1.04 | -4.07 | 1.405 | 4.428", "-0.69 | -2.69 | 0.606 | 3.272", "-0.34 | -1.31 | 0.141 | 2.280", "0.00 | 0.00 | 0.000 | 1.450", "0.25 | 0.98 | 0.078 | 0.904", "0.50 | 1.96 | 0.313 | 0.448", "0.75 | 2.93 | 0.718 | 0.126", "1.00 | 3.91 | 1.316 | 0.000", "1.27 | 4.97 | 2.206 | 0.197", "1.46 | 5.71 | (2.976) | 0.640", "1.65 | 6.46 | – | 1.449", "1.83 | 7.15 | – | 2.658"]}, "host_crystal": {"primitive_cell_Å": ["5.1136 0.0000 -0.0068", "0.0000 5.1816 0.0000", "-0.8647 0.0000 5.2237"], "supercell_matrix": [[-1, 2, -1], [1, 2, 1], [2, -1, -1]], "nearest_image_Å": 12.4, "means_over_directions_in_r²SCAN": {"optical_permittivity": 4.55, "static_permittivity": 17.6, "mean_longitudinal_optical_phonon_meV": 83}, "masses_of_one_band_and_valley_in_HSE06": {"electron": {"density_of_states": 1.6, "harmonic_mean": 1.3}, "hole": {"density_of_states": 3.1, "harmonic_mean": 2.7}}}, "notes_on_the_results": {"notes_with_values_in_HSE06_unless_they_name_another_method": ["This F_O–N_i(0) lies 0.21 eV above the lowest that was found at that charge, and so is metastable. The level between the two charges' lowest states is at 2.24 eV from the valence band's edge."]}, "run_times": ["HSE06 relaxation and search for lower electronic states in our DFT code, 4 runs (145 atoms): 30 to 41 s each on one H100.", "HSE06 in our DFT code: both charges' relaxations, the points of both curves, and the searches for lower electronic states (145 atoms): 230 s on one H100.", "HSE06 relaxation of the perfect supercell, and band edges in the primitive cell, in our DFT code (144 atoms): 19 s on one H200.", "HSE06 electron–phonon couplings with the band edges in our DFT code (145 atoms): 169 s on one H100.", "DD-r²SCAN in our DFT code: both charges' relaxations, the points of both curves, and the searches for lower electronic states (145 atoms): 336 s on one H100.", "DD-r²SCAN relaxation of the perfect supercell, and band edges in the primitive cell, in our DFT code (144 atoms): 26 s on one H200.", "HISS in our DFT code: both charges' relaxations, the points of both curves, and the searches for lower electronic states (145 atoms): 297 s on one H100.", "HISS relaxation of the perfect supercell, and band edges in the primitive cell, in our DFT code (144 atoms): 49 s on one H200.", "r²SCAN in our DFT code: both charges' relaxations, the points of both curves, and the searches for lower electronic states (145 atoms): 1,467 s on 32 vCPUs (Intel Xeon 6975P-C).", "r²SCAN relaxation of the perfect supercell, and band edges in the primitive cell, in our DFT code (144 atoms): 21 s on 32 vCPUs (AMD EPYC)."]}